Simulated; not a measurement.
{"formula": "Sn2SeS", "space_group": "Pmn2_1", "property": "orbital make-up of the electronic states", "method": {"name": "r²SCAN+rVV10, with Löwdin's projections of the states", "program": "our DFT code", "known_error": "In our tests on 61 crystals, our DFT code and VASP agreed within 0.05 eV on a centre and 1 point on a share nine times in ten, but another choice of orbitals often changes a share by 10 to 60% of itself, and typically moves a centre by 0.1 eV, or by 0.3 for an early metal's d and 0.7 for a metal's p."}, "notes": ["Our DFT code projects the states on free atoms' orbitals, made orthogonal by Löwdin's method, and our own script averages over energy, so counts and shares are approximate.", "A shell's centre is the mean energy of the middle 80% of its filled states, over all its element's atoms, and its marks are the means around their 10% and 90% points. Its count includes its share of the bonds, so a formally empty shell has one too.", "Energies are from the valence-band top, and states are counted down to −17 eV. A shell may have gaps between its marks, so its centre is a mean and needn't be a level. Weight in a distant band can pull a mark far out, and the centre too.", "The shares of the highest filled and the lowest empty state are means over any states that are degenerate with them. Those within 0.3 eV can differ, since a flatter band nearby can outweigh that state.", "The rest of the states lies in shells that aren't named, such as most elements' outer s, or in no orbital, as between the atoms.", "These states are calculated without spin–orbit coupling, which would split Se 4p and Sn 5p."], "caution": "The crystal's structure or ground state is in some doubt; see the notes after the results.", "structure": {"cell": {"a": 4.038, "b": 11.342, "c": 4.524}, "sites": [["Sn", "2a", 0, 0.1278, 0], ["Sn", "2a", 0, 0.6364, 0.2549], ["Se", "2a", 0, 0.3952, 0.349], ["S", "2a", 0, 0.9019, 0.8756]], "relaxed_in": "r²SCAN+rVV10", "starting_structure": "a calculated one from the Open Quantum Materials Database"}, "values": {"filled_shells": {"Sn 5s": {"electrons_per_atom": 1.8, "centre_eV": -5.87, "lower_mark_eV": -9.5, "upper_mark_eV": -1.0}, "Sn 5p": {"electrons_per_atom": 1.8, "centre_eV": null, "lower_mark_eV": null, "upper_mark_eV": -1.2}, "Se 4p": {"electrons_per_atom": 4.5, "centre_eV": -2.98, "lower_mark_eV": -6.5, "upper_mark_eV": -1.0}, "S 3p": {"electrons_per_atom": 4.6, "centre_eV": -3.24, "lower_mark_eV": -6.5, "upper_mark_eV": -1.2}}, "shares_within_0.3_eV_of_the_valence_band_top_percent": {"Se 4p": 39, "Sn 5s": 33, "S 3p": 13, "Sn 5p": 12, "the rest": 3}, "shares_within_0.3_eV_of_the_conduction_band_bottom_percent": {"Sn 5p": 62, "Se 4p": 8, "S 3p": 7, "Sn 5s": 6, "the rest": 16}, "shares_of_the_highest_filled_state_percent": {"Se 4p": 48, "Sn 5s": 34, "S 3p": 8, "Sn 5p": 7, "the rest": 3}, "shares_of_the_lowest_empty_state_percent": {"Sn 5p": 63, "S 3p": 7, "Se 4p": 6, "Sn 5s": 5, "the rest": 19}}, "ground_state": {"method": "r²SCAN+rVV10", "program": "our DFT code", "energy_above_hull_meV_per_atom": 5, "magnetic_order": "none"}, "notes_on_the_results": {"notes": ["Part of Sn 5p lies far down, among the s bands, which pull its lower mark down to −12.5 eV, and can pull its centre too, which comes out at −4.20 eV, so neither is given as a value.", "The remaining notes are on the crystal's structure and ground state.", "At its size, the gap in r²SCAN+rVV10 is typically 20 to 40% too narrow, by our tests, and can be under half the real one."]}, "run_times": {"this_property": ["Our DFT code, r²SCAN+rVV10 single point with density of states (8 atoms, 108 k-points, 840-point k-mesh for the density of states): 28 s on 16 vCPUs (AMD EPYC)."]}}